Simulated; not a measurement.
{"formula": "MgPtCuAl", "space_group": "F-43m", "property": "orbital make-up of the electronic states", "method": {"name": "r²SCAN, with Löwdin's projections of the states", "program": "our DFT code", "known_error": "In our tests on 61 crystals, our DFT code and VASP agreed within 0.05 eV on a centre and 1 point on a share nine times in ten, but another choice of orbitals often changes a share by 10 to 60% of itself, and typically moves a centre by 0.1 eV, or by 0.3 for an early metal's d and 0.7 for a metal's p."}, "notes": ["Our DFT code projects the states on free atoms' orbitals, made orthogonal by Löwdin's method, and our own script averages over energy, so counts and shares are approximate.", "A shell's centre is the mean energy of the middle 80% of its filled states, over all its element's atoms, and its marks are the means around their 10% and 90% points. Its count includes its share of the bonds, so a formally empty shell has one too.", "Energies are from the Fermi level, and states are counted down to −12 eV, or −17 for Al 3p. A shell may have gaps between its marks, so its centre is a mean and needn't be a level. Weight in a distant band can pull a mark far out, and the centre too.", "Densities of states are of both spins, and are converged to about 5%, except beside narrow peaks and in dips. Those at the Fermi level are averaged over about 0.1 eV, so beside a steep edge they take in its tail.", "The rest of the states lies in shells that aren't named, such as most elements' outer s, or in no orbital, as between the atoms. Most metals' empty p shells aren't projected on, so their neighbours' counts and shares take in part of that weight.", "These states are calculated without spin–orbit coupling, which would split Pt 5d."], "values": {"filled_shells": {"Pt 5d": {"electrons_per_atom": 9.3, "centre_eV": -4.0, "lower_mark_eV": -5.5, "upper_mark_eV": -2.3}, "Cu 3d": {"electrons_per_atom": 9.8, "centre_eV": -3.45, "lower_mark_eV": -4.6, "upper_mark_eV": -2.6}, "Al 3p": {"electrons_per_atom": 2.8, "centre_eV": -3.88, "lower_mark_eV": -7.1, "upper_mark_eV": -0.6}}, "states_at_the_fermi_level_per_eV_per_atom": 0.28, "mean_states_per_eV_per_atom_in_ranges_from_the_fermi_level": {"−1.5 to 0 eV": 0.33, "−0.3 to 0 eV": 0.29, "0 to 0.3 eV": 0.27, "0 to 1.5 eV": 0.23}, "shares_at_the_fermi_level_percent": {"Al 3p": 39, "Pt 5d": 19, "Cu 3d": 7, "the rest": 34}, "states_at_the_fermi_level_per_eV_per_atom_of_its_element": {"Pt 5d": 0.21, "Cu 3d": 0.083, "Al 3p": 0.44}}, "structure": {"cell": {"a": 6.124}, "sites": [["Mg", "4a", 0, 0, 0], ["Pt", "4c", 0.25, 0.25, 0.25], ["Cu", "4d", 0.75, 0.75, 0.75], ["Al", "4b", 0.5, 0.5, 0.5]], "relaxed_in": "r²SCAN", "starting_structure": "a calculated one from the Open Quantum Materials Database"}, "ground_state": {"method": "r²SCAN", "program": "our DFT code", "energy_above_hull_meV_per_atom": 44, "magnetic_order": "none"}, "notes_on_the_results": {"notes": ["Within 1.5 eV of the Fermi level the density of states, per eV and atom and averaged over about 0.1 eV, is highest (0.38) at the lower end of that range. Within 1.5 eV of the Fermi level it is lowest (0.20) at +1.15 eV."]}, "run_times": {"this_property": ["Our DFT code, r²SCAN single point with density of states (4 atoms, 10×10×10 k-mesh, 19×19×19 k-mesh for the density of states): 17 s on 4 vCPUs (AMD EPYC)."]}}